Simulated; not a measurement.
{"material": "amorphous Si₅₆Ti₂₁Ca₁₃B₁₀ oxide", "nominal_atomic_percent": {"B": 3.55, "Ca": 4.61, "O": 64.54, "Si": 19.86, "Ti": 7.45}, "how_its_cells_were_made": "The learned potential PET-MAD-S 1.6 cooled 6 melts of about 101 atoms (starting temperature 4100 to 4400 K) at 110 to 120 K/ps, with its pressure corrected to DFT's, to 45% of their starting temperature, and then to 300 K in a few ps. VASP, in r²SCAN+rVV10 without spin, then relaxed each glass's atoms and volume at 0 K. Springs kept the hot anions from pairing. So fast a quench leaves more disorder than a real glass has, and the composition may really crystallise or unmix.", "cell": "Number 3 of 6. One cell's values scatter about the glass's.", "atoms_in_the_cell": {"B": 2, "Ca": 5, "O": 64, "Si": 20, "Ti": 8}, "structure": {"method": "A learned potential's quench, last relaxed in r²SCAN+rVV10 by our DFT code.", "cubic_cell_side_angstrom": 10.921, "positions_angstrom": {"B": [[10.73, 2.46, 9.09], [9.26, 0.25, 3.32]], "Ca": [[6.01, 4.17, 7.51], [8.79, 4.11, 10.27], [9.63, 1.87, 6.5], [3.86, 8.68, 4.0], [5.03, 5.68, 2.87]], "O": [[10.18, 7.84, 3.7], [6.17, 8.07, 6.91], [6.72, 0.55, 5.4], [5.44, 3.1, 0.93], [6.81, 4.05, 2.84], [2.99, 6.43, 7.07], [1.5, 8.29, 2.58], [1.99, 10.85, 3.98], [5.61, 3.67, 5.16], [1.86, 6.45, 0.66], [2.57, 2.38, 10.38], [2.92, 4.22, 5.51], [1.6, 9.44, 8.5], [9.69, 3.06, 8.54], [7.91, 2.24, 1.19], [10.25, 5.77, 0.16], [7.04, 5.67, 6.07], [4.6, 10.77, 10.22], [7.16, 2.35, 7.26], [8.05, 10.88, 7.52], [1.16, 0.07, 10.27], [5.4, 0.37, 7.7], [1.01, 4.15, 1.49], [9.3, 5.98, 8.72], [4.2, 9.0, 8.36], [3.48, 3.83, 3.07], [8.88, 0.11, 10.12], [8.75, 3.34, 5.04], [9.01, 8.69, 8.75], [10.48, 10.84, 8.09], [6.59, 4.13, 9.68], [5.43, 10.0, 3.55], [0.94, 2.65, 3.95], [1.14, 5.85, 3.65], [6.8, 10.67, 0.79], [10.01, 0.59, 4.37], [1.54, 7.9, 5.19], [8.36, 5.83, 3.65], [1.44, 1.33, 1.62], [5.93, 1.62, 3.08], [5.87, 5.74, 0.69], [3.2, 3.92, 8.06], [3.8, 7.35, 2.14], [0.6, 7.36, 7.66], [1.25, 0.42, 6.4], [1.38, 4.66, 9.84], [7.92, 7.23, 10.89], [3.63, 1.37, 5.38], [10.82, 2.32, 10.51], [6.55, 9.38, 9.3], [9.95, 0.25, 2.09], [2.52, 8.88, 0.18], [2.9, 0.56, 8.29], [5.76, 6.92, 9.25], [9.79, 6.35, 5.75], [5.3, 7.03, 4.62], [0.85, 1.95, 8.36], [7.83, 7.99, 4.98], [0.0, 8.49, 10.52], [0.87, 4.7, 7.02], [7.93, 0.02, 3.14], [3.98, 4.58, 10.35], [3.16, 9.64, 6.05], [5.58, 8.4, 0.5]], "Si": [[6.77, 0.85, 6.99], [0.83, 5.29, 0.33], [2.48, 7.74, 1.37], [6.55, 2.7, 2.04], [1.3, 1.56, 0.05], [9.02, 7.02, 4.48], [6.54, 7.18, 5.61], [5.49, 4.33, 10.8], [5.84, 9.85, 10.72], [9.07, 10.29, 8.63], [4.23, 10.67, 8.61], [0.83, 7.44, 3.8], [2.57, 0.14, 5.52], [2.75, 3.81, 9.64], [1.23, 0.32, 8.07], [1.3, 9.35, 10.14], [5.69, 8.31, 8.39], [2.46, 4.87, 6.91], [6.42, 0.23, 3.85], [6.31, 7.09, 10.8]], "Ti": [[10.49, 5.96, 7.32], [8.43, 0.49, 0.88], [4.06, 3.02, 4.68], [0.71, 0.99, 3.25], [9.5, 7.36, 9.95], [2.14, 8.09, 6.94], [1.65, 4.16, 3.18], [7.53, 4.41, 4.59]]}}, "density": {"method": "The volume that VASP's r²SCAN+rVV10 gave after the learned potential's quench.", "known_error": "It was 4% from the measured density (root mean square) in 45 oxide glasses and dense films.", "g_per_cm3": 2.79}, "thermal_conductivity": {"method": "Calculated by the harmonic theory of Allen and Feldman, in r²SCAN+rVV10 without spin, by our plane-wave PAW DFT code. That relaxed the cell's atoms again at its volume, to 0.003 eV/Å, and found its force constants by perturbation theory, at 500 eV and Γ. They were interpolated to 4×4×4 wavevectors, with the long-ranged forces of the Born charges. A mode's diffusivity sums its couplings to the others by the heat flux, and we gave that sum's delta function a Gaussian's standard deviation of 1.4 meV, which is four spacings of the lower half of the modes. The modes have Bose–Einstein statistics, and the structure is frozen at every temperature. Anharmonicity, the long free paths of sound waves, any electrons' heat and a film's interfaces are left out.", "known_error": "It usually reads low, and it failed its check on films. For about 55 bulk oxide glasses at room temperature, it gave a median 0.8 of the measured value, and 0.65 to 1.1 for eight in ten. About a quarter of those were measured as diffusivities, which we multiplied by our own heat capacities. For 19 oxide and nitride films the median was 0.8 too, but that range was 0.5 to 1.6, and it predicted the changes between one laboratory's films no better than assuming none. In–Zn and In–Ga–Zn oxides read 0.45 to 0.75, and no oxide of Hf or Zr could be checked. Other temperatures are nearly unchecked, and the cold values can be much lower still, as Si₃N₄'s was at 100 K.", "cautions": ["Some of these results are doubtful; see the notes after them."], "at_300_k_w_per_m_k": 0.84, "along_x_y_and_z_at_300_k_w_per_m_k": [0.827, 0.774, 0.92], "by_temperature_w_per_m_k": {"100 K": 0.431, "150 K": 0.593, "200 K": 0.703, "250 K": 0.782, "300 K": 0.84, "400 K": 0.92, "500 K": 0.969, "600 K": 1.0}, "notes_on_the_results": {"cautions": ["In this cell, some interpolated modes away from Γ are imaginary, and are left out."]}}, "dielectric_response": {"method": "Perturbation theory in r²SCAN+rVV10 by our DFT code, on a shifted 2×2×2 mesh, with the ions' part from the harmonic modes at Γ. One soft mode can dominate that part in a cell.", "known_error": "These weren't themselves checked against measurements. In 356 oxide cells both constants were a median 2% above those of a method in VASP, whose static constant erred by about 25% against measured oxides. That one was 1.6 to 1.8 times too high for five of nine films with much La or Zr, and only 0.4 to 0.6 of the four highest measured constants, those of Nb₂O₅, SrTa₂O₆, LaLuO₃ and a bismuth borate.", "electronic_dielectric_constant": 2.9, "static_dielectric_constant": 8.24, "mean_born_charges_e": {"B": 1.98, "Ca": 2.46, "O": -1.85, "Si": 3.49, "Ti": 4.08}}, "run_times": ["r²SCAN+rVV10 relaxation, perturbation theory with a field and Allen–Feldman sums in our DFT code (99 atoms): 446 s on 16 vCPUs (AMD EPYC)."]}